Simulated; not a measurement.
{"formula": "Ba3Pd2Ag", "space_group": "R-3c", "property": "relaxed structure and formation energy", "method": {"name": "r²SCAN", "program": "dft", "known_error": "On alloys and other crystals with few anions or none in our tests, it missed measured formation enthalpies by 0.05 eV per atom and volumes by 1.5% on average. Its competing phases and elements may have used any of our builds. Put on one zero, their energies agreed within 0.13 meV per atom in nine of ten, but about one magnetic run in fifty ended in another state."}, "notes": ["A learned potential took the relaxation's first steps, and DFT finished it. No distortion of lower symmetry was looked for, except any that an order of spins or orbitals brings, so the crystal may be unstable against one.", "The hull is built from a list of measured and predicted phases of these elements, in the same method. Most of those were relaxed by a learned potential and then loosely by DFT, which in a few left the potential's cell as it was.", "In our tests the cohesive energies of 22 transition metals missed by 0.4 eV per atom on average, and a compound carries its elements' errors in proportion.", "The states at the Fermi level are averaged over about 0.1 eV.", "The formation energy is relative to bcc Ba, fcc Pd (ferromagnetic in r²SCAN, unlike the real metal; the moments lower that metal by about 10 meV per Pd atom) and fcc Ag.", "Our list of phases has no other structure of this formula, so none was compared."], "structure": {"cell": {"a": 9.119, "c": 16.433}, "sites": [["Ba", "18e", 0.3213, 0, 0.25], ["Pd", "12c", 0, 0, 0.1662], ["Ag", "6b", 0, 0, 0]], "relaxed_in": "r²SCAN", "before_relaxation": {"source": "a calculated one from the Alexandria database", "space_group": "R-3c", "cell": {"a": 9.216, "c": 16.637}, "sites": [["Ba", "18e", 0.3218, 0, 0.25], ["Pd", "12c", 0, 0, 0.1664], ["Ag", "6b", 0, 0, 0]]}}, "values": {"formation_energy_eV_per_atom": -0.454, "energy_above_hull_meV_per_atom": 27, "cohesive_energy_eV_per_atom": 3.32, "band_gap_eV": 0.0, "states_at_fermi_level_per_eV_per_atom": 0.61, "unenhanced_sommerfeld_coefficient_mJ_per_K2_per_mol_of_atoms": 1.43, "density_g_per_cm3": 6.17, "volume_Å3_per_atom": 32.87, "magnetic_order": "none", "dimensions_of_bonding": 3, "is_polar": false, "nearest_neighbours_Å": {"Pd–Ag": 2.73, "Ba–Pd": 3.24}, "neighbours": {"Ba": "4 Pd (2 at 3.24 and 2 at 3.38 Å), 2 Ag at 3.39 Å and 6 Ba (2 at 4.01 and 4 at 4.13 Å)", "Pd": "1 Ag at 2.73 Å, 1 Pd at 2.75 Å (Ag–Pd–Pd 180°) and 6 Ba (3 at 3.24 and 3 at 3.38 Å)", "Ag": "2 Pd at 2.73 Å (180° apart) and 6 Ba at 3.39 Å"}, "lowest_mixture_of_other_formulas": [{"formula": "BaPd", "space_group": "P6_3/mmc", "share_of_atoms": 0.667, "formation_energy_eV_per_atom": -0.589, "structure_is_from": "the Materials Project"}, {"formula": "BaAg", "space_group": "Pnma", "share_of_atoms": 0.333, "formation_energy_eV_per_atom": -0.267, "structure_is_from": "the Materials Project"}], "energy_above_that_mixture_meV_per_atom": 27}, "notes_on_the_results": {"notes": ["No lower state came from starting with parallel or opposed spins."]}, "run_times": {"relaxation_and_ground_state": ["The learned potential PET-MAD, first guess at the structure, which DFT may not use (12 atoms): 10 s on 4 vCPUs (Intel Xeon).", "r²SCAN single point, 7 runs (12 atoms): from 6 s (80 k-points, light settings) to 26 s (80 k-points, spin-polarised, light settings) on 4 vCPUs (AMD EPYC), summing to 1.8 min.", "r²SCAN single point, 5 runs: from 11 s (12 atoms, 80 k-points, spin-polarised, light settings) to 27 s (24 atoms, 50 k-points, spin-polarised, light settings) on 16 vCPUs (AMD EPYC), summing to 95 s.", "r²SCAN relaxation (12 atoms, 5×5×5 k-mesh, 4 steps): 10 s on 16 vCPUs (AMD EPYC).", "r²SCAN single point with band energies (12 atoms, 175 k-points, bands at 91 k-points): 17 s on 16 vCPUs (AMD EPYC).", "Together these used 40 vCPU-minutes."]}}